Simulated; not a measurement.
{"material": "amorphous Sb₂₃Te₇₇", "nominal_atomic_percent": {"Sb": 23.0, "Te": 77.0}, "how_its_cells_were_made": "A learned potential (a NEP) cooled 6 melts of about 101 atoms (starting temperature 1200 K) at 0.7 to 2.1 K/ps, under 0.3 GPa, and another, PET-MAD, annealed them. VASP, in r²SCAN+rVV10 without spin, then relaxed each glass's atoms and volume at 0 K. The melts were cooled under a load, which was chosen to bring six trial glasses near their measured densities. So fast a quench leaves more disorder than a real glass has, and the composition may really crystallise or unmix.", "remarks": ["Some of these results are doubtful; see the notes after them."], "cell": "Number 1 of 5. One cell's values scatter about the glass's.", "atoms_in_the_cell": {"Sb": 22, "Te": 75}, "structure": {"method": "A learned potential's quench, last relaxed in r²SCAN+rVV10 by our DFT code.", "cubic_cell_side_angstrom": 15.074, "positions_angstrom": {"Sb": [[0.54, 14.83, 2.72], [10.73, 9.88, 14.22], [7.52, 8.92, 2.09], [10.61, 9.7, 10.0], [9.47, 10.57, 6.0], [9.62, 1.7, 13.04], [6.25, 2.57, 10.64], [4.65, 1.44, 0.03], [10.61, 3.79, 1.56], [7.6, 0.1, 2.2], [11.05, 5.2, 5.46], [2.88, 5.5, 8.29], [3.17, 8.48, 0.76], [6.85, 5.09, 7.16], [9.98, 3.73, 9.29], [2.61, 1.54, 6.53], [0.03, 11.34, 0.52], [2.29, 13.21, 9.41], [1.53, 12.32, 5.26], [14.25, 2.97, 7.68], [1.4, 9.26, 8.2], [13.31, 11.7, 7.6]], "Te": [[13.58, 0.35, 5.08], [13.42, 8.99, 0.66], [0.57, 4.18, 11.8], [11.95, 6.68, 12.71], [3.92, 3.04, 12.88], [5.06, 14.02, 12.91], [7.74, 2.4, 8.08], [0.38, 2.73, 4.91], [12.67, 5.06, 3.05], [11.39, 2.68, 6.77], [1.95, 2.98, 9.15], [4.24, 3.78, 5.9], [7.77, 8.23, 11.67], [9.2, 6.41, 8.06], [12.93, 6.32, 9.47], [5.65, 8.0, 5.47], [14.07, 5.73, 6.97], [9.23, 1.25, 4.4], [9.8, 13.36, 7.51], [3.32, 11.05, 7.1], [9.11, 6.83, 0.68], [8.73, 13.31, 14.96], [14.36, 5.85, 13.81], [8.59, 3.99, 4.23], [13.55, 0.46, 10.55], [11.14, 12.51, 10.0], [7.69, 12.47, 4.55], [2.07, 14.56, 0.17], [2.15, 10.63, 2.3], [7.32, 14.94, 11.63], [11.88, 9.14, 7.52], [5.59, 6.87, 2.8], [5.45, 1.68, 3.51], [10.54, 0.95, 10.38], [4.37, 0.11, 8.8], [5.62, 7.38, 13.16], [3.74, 8.84, 9.9], [14.26, 1.86, 1.32], [7.6, 2.37, 0.51], [1.33, 0.15, 11.21], [1.04, 6.67, 1.77], [13.63, 12.84, 2.34], [2.17, 11.55, 13.14], [14.74, 10.23, 5.57], [11.54, 8.77, 2.73], [4.23, 11.55, 11.13], [7.16, 12.44, 9.12], [8.29, 4.14, 11.87], [2.32, 5.66, 4.06], [2.8, 8.1, 5.41], [0.35, 14.18, 7.14], [3.97, 14.66, 4.46], [13.19, 3.63, 10.44], [10.08, 11.15, 1.63], [11.83, 3.33, 14.06], [1.81, 6.56, 10.83], [5.57, 11.14, 3.34], [5.82, 13.77, 6.8], [6.69, 5.61, 0.04], [5.4, 5.52, 9.61], [1.48, 8.9, 13.49], [11.63, 1.19, 2.57], [5.52, 12.65, 0.89], [8.29, 10.76, 12.83], [14.93, 0.57, 13.89], [7.65, 9.87, 8.13], [8.79, 8.07, 4.59], [0.03, 11.15, 9.94], [2.69, 5.05, 14.61], [5.55, 10.08, 14.65], [12.3, 11.99, 13.0], [3.69, 3.47, 1.73], [13.06, 9.09, 11.54], [11.24, 14.34, 14.25], [11.64, 13.11, 5.28]]}}, "density": {"method": "The volume that VASP's r²SCAN+rVV10 gave after the learned potential's quench.", "known_error": "It was about 4% under the measured density in 32 chalcogenide glasses and films.", "g_per_cm3": 5.94}, "thermal_conductivity": {"method": "Calculated by the harmonic theory of Allen and Feldman, in r²SCAN+rVV10 without spin, by our plane-wave PAW DFT code. That relaxed the cell's atoms again at its volume, to 0.003 eV/Å, and found its force constants by perturbation theory, at 300 eV and Γ. They were interpolated to 4×4×4 wavevectors. The long-ranged forces of the Born charges are left out in this cell, where the filled and empty levels at that k-point, which may be a defect's, lie within 0.5 eV, and the levels there are smeared by 0.05 eV. A mode's diffusivity sums its couplings to the others by the heat flux, and we gave that sum's delta function a Gaussian's standard deviation of 0.27 meV, which is four spacings of the lower half of the modes. The modes have Bose–Einstein statistics, and the structure is frozen at every temperature. Anharmonicity, the long free paths of sound waves, any electrons' heat and a film's interfaces are left out.", "known_error": "It usually reads low, and it failed its check on changes. For about 35 chalcogenide glasses and films at room temperature, it gave a median of about 0.75 of the measured value, and 0.6 to 1.15 for eight in ten. Most bulk selenides read about 0.7, as did Ge₂Sb₂Te₅, the best-measured film, while one laboratory's films and two Te-rich glasses mostly read high. It followed the changes among bulk Ge–Ga–Se glasses, but among like tellurides it did worse than assuming none. Other temperatures are unchecked, and many such glasses soften or crystallise below 600 K.", "at_300_k_w_per_m_k": 0.157, "along_x_y_and_z_at_300_k_w_per_m_k": [0.167, 0.146, 0.16], "by_temperature_w_per_m_k": {"100 K": 0.148, "150 K": 0.154, "200 K": 0.156, "250 K": 0.157, "300 K": 0.157, "400 K": 0.158, "500 K": 0.158, "600 K": 0.158}}, "notes_on_the_results": {"remarks": ["3 of the 6 melts showed Bragg peaks at first, and ended amorphous only when cooled again, faster.", "1 of the 6 melts ended with crystallites or stacked layers, and is left out."]}, "run_times": ["r²SCAN+rVV10 relaxation, perturbation theory and Allen–Feldman sums in our DFT code (97 atoms): 3,400 s on 16 vCPUs (AMD EPYC)."]}